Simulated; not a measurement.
{"formula": "Ba12Au6Zn", "space_group": "Im-3", "property": "orbital make-up of the electronic states", "method": {"name": "r²SCAN, with Löwdin's projections of the states", "program": "our DFT code", "known_error": "In our tests on 61 crystals, our DFT code and VASP agreed within 0.05 eV on a centre and 1 point on a share nine times in ten, but another choice of orbitals often changes a share by 10 to 60% of itself, and typically moves a centre by 0.1 eV, or by 0.3 for an early metal's d and 0.7 for a metal's p."}, "notes": ["Our DFT code projects the states on free atoms' orbitals, made orthogonal by Löwdin's method, and our own script averages over energy, so counts and shares are approximate.", "The values leave out spin–orbit coupling.", "The remaining notes are on the crystal's structure and ground state.", "r²SCAN can give a metal moments that are too large, or that the real one lacks, and can choose the wrong order."], "structure": {"cell": {"a": 11.687}, "sites": [["Ba", "24g", 0, 0.1774, 0.3081], ["Au", "12e", 0.1262, 0, 0.5], ["Zn", "2a", 0, 0, 0]], "relaxed_in": "r²SCAN", "starting_structure": "a calculated one from the Alexandria database"}, "values": {"filled_shells": null, "shares_at_the_fermi_level_percent": null}, "ground_state": {"method": "r²SCAN", "program": "our DFT code", "energy_above_hull_meV_per_atom": 49, "magnetic_order": "ferromagnetic"}, "notes_on_the_results": {"notes": ["A run for this analysis departs from the ground state's: a moment differs by 1.04 μB. So one of the two isn't converged, or they are in different states. For that reason its figures, which follow, don't count as the crystal's values. Filled states per atom, of the shells that this analysis covers, with their centre, and in brackets their mean energies around the 10% and the 90% mark: Ba 5p, 6.0 electrons at −14.49 eV (−14.72 to −14.32); Au 5d, 9.8 electrons at −4.70 eV (−5.27 to −4.27); Zn 3d, 10.0 electrons at −6.98 eV (−7.02 to −6.94). Energies are from the Fermi level, and states are counted down to −12 eV, or −17 for Ba 5p and Zn 3d. A shell may have gaps between its marks, and a little weight in a distant band can pull either one far out.", "A run for this analysis departs from the ground state's: a moment differs by 1.04 μB. So one of the two isn't converged, or they are in different states. For that reason its figures, which follow, don't count as the crystal's values. States at the Fermi level, per eV and per atom of each element: Ba 5d 1.132, Au 5d 0.035 and Zn 3d 0.002. So the states there are 78% Ba 5d, 1% Au 5d and 21% in other orbitals. The d shell of Ba is wide enough to take in part of its neighbours' states, so its share can be too high. All the states, of both spins, per eV and atom: 0.923 at the Fermi level. Below it they average 1.035 over 0.3 eV and 0.633 over 1.5 eV, and above it 1.070 and 1.152. Within 1.5 eV of the Fermi level, and averaged over about 0.1 eV, that density is highest (1.73) at +0.95 eV, and stays above half of that from −0.28 to +1.13 eV. It is lowest (0.12) at the lower end of that range."]}, "run_times": {"this_property": ["Our DFT code, r²SCAN single point with density of states, 8 runs (19 atoms, 8×8×8 k-mesh for the density of states, spin-polarised): from 1.9 min (5×5×5 k-mesh) to 6.3 min (7×7×7 k-mesh) on 16 vCPUs, summing to 31 min.", "Of these, the runs added for the analysis of the shells (methods run: r²SCAN) used 4.1 vCPU-hours.", "Of these, the runs added for the analysis of the Fermi level (methods run: r²SCAN) used 4.2 vCPU-hours.", "A calculation may also rest on runs that weren't added for it."]}}